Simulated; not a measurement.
{"formula": "CsSrVO4", "space_group": "P2_1/m", "property": "relaxed structure and formation energy", "method": {"name": "r²SCAN", "program": "dft", "known_error": "On oxides and halides in our tests, it missed measured formation enthalpies by 0.07 eV per atom and volumes by 1% on average. Its competing phases and elements may have used any of our builds. Put on one zero, their energies agreed within 0.13 meV per atom in nine of ten, but about one magnetic run in fifty ended in another state."}, "notes": ["A learned potential took the relaxation's first steps, and DFT finished it. No distortion of lower symmetry was looked for, except any that an order of spins or orbitals brings, so the crystal may be unstable against one.", "The hull is built from a list of measured and predicted phases of these elements, in the same method. Most of those were relaxed by a learned potential and then loosely by DFT, which in a few left the potential's cell as it was.", "In our tests the cohesive energies of 22 transition metals missed by 0.4 eV per atom on average, and a compound carries its elements' errors in proportion.", "A label such as O1 counts that element's sites, in the structure's order.", "The formation energy is relative to bcc Cs, fcc Sr (ferromagnetic in r²SCAN, unlike the real metal; the moments lower that metal by about 8 meV per Sr atom), bcc V and O₂ molecules.", "Our list of phases has no other structure of this formula, so none was compared.", "In a chromate or an alkali metal's vanadate, the gap in r²SCAN can be too wide, as four were by 15 to 23% in our tests."], "caution": "Some of these results are doubtful; see the notes after them.", "structure": {"cell": {"a": 6.13, "b": 5.992, "c": 7.959, "beta": 106.5}, "sites": [["Cs", "2e", 0.2117, 0.25, 0.4321], ["Sr", "2e", 0.2768, 0.25, 0.948], ["V", "2e", 0.7374, 0.25, 0.8391], ["O", "2e", 0.9061, 0.25, 0.7006], ["O", "2e", 0.9155, 0.25, 0.0461], ["O", "4f", 0.4405, 0.5231, 0.1859]], "relaxed_in": "r²SCAN", "before_relaxation": {"source": "a calculated one from the Alexandria database", "space_group": "P2_1/m", "cell": {"a": 6.203, "b": 6.172, "c": 8.04, "beta": 106.22}, "sites": [["Cs", "2e", 0.2067, 0.25, 0.4278], ["Sr", "2e", 0.2831, 0.25, 0.9509], ["V", "2e", 0.7443, 0.25, 0.8402], ["O", "2e", 0.9156, 0.25, 0.7011], ["O", "2e", 0.9239, 0.25, 0.0479], ["O", "4f", 0.4355, 0.5256, 0.1831]]}}, "values": {"formation_energy_eV_per_atom": -2.819, "energy_above_hull_meV_per_atom": 22, "cohesive_energy_eV_per_atom": 5.46, "band_gap_eV": 4.45, "gap_is_direct": false, "least_direct_gap_eV": 4.47, "density_g_per_cm3": 3.97, "volume_Å3_per_atom": 20.02, "magnetic_order": "none", "dimensions_of_bonding": 3, "is_polar": false, "nearest_neighbours_Å": {"V–O": 1.7, "Sr–O": 2.49, "Cs–O": 3.09}, "neighbours": {"Cs": "8 O at 3.09 to 3.46 Å", "Sr": "8 O (6 at 2.49 to 2.65 and 2 at 3.23 Å) and 2 V at 3.17 and 3.18 Å [1 more O at 3.77 Å]", "V": "4 O (1 at 1.70, 1 at 1.71 and 2 at 1.72 Å) [VO₄ tetrahedron, angles 105 to 114°]", "O1": "1 V at 1.71 Å, 1 Sr at 2.55 Å and 3 Cs (2 at 3.19 and 1 at 3.22 Å)", "O2": "1 V at 1.70 Å, 3 Sr (1 at 2.55 and 2 at 3.23 Å) and 1 Cs at 3.09 Å", "O3": "1 V at 1.72 Å, 2 Sr at 2.49 and 2.65 Å and 2 Cs at 3.17 and 3.46 Å"}, "shortest_distances_of_other_pairs_Å": {"Cs–V": 3.76, "Sr–Sr": 3.98, "Cs–Sr": 3.99}, "lowest_mixture_of_other_formulas": [{"formula": "Cs4SrV2O8", "space_group": "R-3m", "share_of_atoms": 0.536, "formation_energy_eV_per_atom": -2.595, "structure_is_from": "our own calculations"}, {"formula": "Sr3V2O8", "space_group": "R-3m", "share_of_atoms": 0.464, "formation_energy_eV_per_atom": -3.125, "structure_is_from": "the Materials Project"}], "energy_above_that_mixture_meV_per_atom": 22}, "notes_on_the_results": {"notes": ["In a separate calculation of its elastic constants at 0 K, a strain lowered the structure's energy, so it came out mechanically unstable. These values are for it undistorted.", "Through its 8 O, Sr shares edges with 4 Sr and 4 V, and corners with 2 Sr. Through its 4 O, V shares edges with 4 Sr. That count leaves out Cs.", "The relaxed crystal is itself among the listed phases, one from Alexandria.", "No moments survive from a start with parallel spins.", "The band gap is indirect, from the zone-boundary point k = (0, 0, 0.5) to Γ. The least direct gap lies at Γ. Here k is in the reciprocal axes of the conventional cell."]}, "run_times": {"relaxation_and_ground_state": ["The learned potential PET-OMat, first guess at the structure, which DFT may not use (14 atoms): 9 s on 4 vCPUs (AMD EPYC).", "r²SCAN single point, 2 runs (14 atoms): 18 s (36 k-points, spin-polarised) and 31 s (150 k-points) on 4 vCPUs (Intel Xeon).", "r²SCAN relaxation (14 atoms, 36 k-points, 6 steps): 10 s on 4 vCPUs (AMD EPYC 9R45).", "r²SCAN single point with band energies (14 atoms, 36 k-points, bands at 100 k-points): 22 s on 4 vCPUs (AMD EPYC 9R45).", "r²SCAN single point with band energies (14 atoms, 36 k-points, bands at 34 k-points): 3 s on one H100 GPU.", "Together these used 6.0 vCPU-minutes and 3 s of an H100."]}}